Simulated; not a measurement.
{"series": "dissociative adsorption, as the crystal changes (reaction: SnH₄(g) → SnH₃* + H*; face: (001)-2×1; cover of the other sites: none; site: the two atoms of one dimer)", "what_changes": "the crystal", "about": "These values are gathered from the members' own records, and the series may have further members that aren't given here. A pair of members is compared in the methods that have both. The methods disagree on it if two put it in opposite orders, each by more than any stated margin, and it's otherwise too close to tell if one is within that margin. Signs are counted likewise. A percentage is null where the mean size is within the margin. Agreement between methods doesn't show that they're right.", "quantities": [{"quantity": "the barrier from the lowest earlier minimum on the surface to the saddle, in eV", "methods_and_checks": ["Plane-wave PAW DFT on slabs in the DFT code, with no zero-point terms. A learned potential proposed the structures, r²SCAN+rVV10 converged them, and any other method is a single point on those. This sort of step missed our check against measurements. Against 3 measured activation energies of hydrides' and HCl's sticking on Si(001) and Ge(001), with zero-point terms added and the lowest of our mechanisms for each, r²SCAN+rVV10 was off by 0.33 eV on average (98% of their mean size), and too low in each. On the same structures the error was 0.26 eV (77%) in HSE06-D3(BJ), 0.21 eV (62%) in rev-vdW-DF2, 0.19 eV (57%) in RPBE. An apparent activation energy of sticking is only a rough measure of the saddle's energy from the gas. RPBE has no dispersion term, so can put a state that dispersion binds, as it does a large adsorbed molecule, far too high. The methods' agreement is therefore also counted without it."], "members": [{"member": "Ge, at the two atoms of one dimer (bare Ge and bare Ge)", "note": "Its own record lists a doubt.", "r²SCAN+rVV10": 0.16, "HSE06-D3(BJ)": 0.21, "rev-vdW-DF2": 0.24, "RPBE": 0.25}, {"member": "Si, at the two atoms of one dimer (bare Si and bare Si)", "note": "Its own record lists a doubt.", "r²SCAN+rVV10": 0.05, "HSE06-D3(BJ)": 0.1, "rev-vdW-DF2": 0.1, "RPBE": 0.03}], "agreement": {"margin": 0.03, "all methods but RPBE": {"on_each_member's_sign": {"agree": 2, "disagree": 0}, "on_each_pair's_order": {"agree": 1, "disagree": 0}}, "all methods": {"on_each_member's_sign": {"agree": 1, "disagree": 0, "too_close_to_tell": 1}, "on_each_pair's_order": {"agree": 1, "disagree": 0}}, "HSE06-D3(BJ) against r²SCAN+rVV10": {"on_each_member's_sign": {"agree": 2, "disagree": 0}, "on_each_pair's_order": {"agree": 1, "disagree": 0}, "mean_difference": 0.05, "mean_absolute_difference_as_percent_of_the_mean_size": 47.6, "mean_absolute_difference_in_changes_between_members_as_percent_of_their_mean_size": 0.0}, "rev-vdW-DF2 against r²SCAN+rVV10": {"on_each_member's_sign": {"agree": 2, "disagree": 0}, "on_each_pair's_order": {"agree": 1, "disagree": 0}, "mean_difference": 0.065, "mean_absolute_difference_as_percent_of_the_mean_size": 61.9, "mean_absolute_difference_in_changes_between_members_as_percent_of_their_mean_size": 27.3}, "RPBE against r²SCAN+rVV10": {"on_each_member's_sign": {"agree": 1, "disagree": 0, "too_close_to_tell": 1}, "on_each_pair's_order": {"agree": 1, "disagree": 0}, "mean_difference": 0.035, "mean_absolute_difference_as_percent_of_the_mean_size": 52.4, "mean_absolute_difference_in_changes_between_members_as_percent_of_their_mean_size": 100.0}}}, {"quantity": "the largest rise on the whole way from the reactants to the products, any desorption included, in eV", "methods_and_checks": ["Plane-wave PAW DFT on slabs in the DFT code, with no zero-point terms. A learned potential proposed the structures, r²SCAN+rVV10 converged them, and any other method is a single point on those. This sort of step missed our check against measurements. Against 3 measured activation energies of hydrides' and HCl's sticking on Si(001) and Ge(001), with zero-point terms added and the lowest of our mechanisms for each, r²SCAN+rVV10 was off by 0.33 eV on average (98% of their mean size), and too low in each. On the same structures the error was 0.26 eV (77%) in HSE06-D3(BJ), 0.21 eV (62%) in rev-vdW-DF2, 0.19 eV (57%) in RPBE. An apparent activation energy of sticking is only a rough measure of the saddle's energy from the gas. RPBE has no dispersion term, so can put a state that dispersion binds, as it does a large adsorbed molecule, far too high. The methods' agreement is therefore also counted without it."], "members": [{"member": "Ge, at the two atoms of one dimer (bare Ge and bare Ge)", "note": "Its own record lists a doubt.", "r²SCAN+rVV10": 0.16, "HSE06-D3(BJ)": 0.21, "rev-vdW-DF2": 0.24, "RPBE": 0.25}, {"member": "Si, at the two atoms of one dimer (bare Si and bare Si)", "note": "Its own record lists a doubt.", "r²SCAN+rVV10": 0.05, "HSE06-D3(BJ)": 0.1, "rev-vdW-DF2": 0.1, "RPBE": 0.03}], "agreement": {"margin": 0.03, "all methods but RPBE": {"on_each_member's_sign": {"agree": 2, "disagree": 0}, "on_each_pair's_order": {"agree": 1, "disagree": 0}}, "all methods": {"on_each_member's_sign": {"agree": 1, "disagree": 0, "too_close_to_tell": 1}, "on_each_pair's_order": {"agree": 1, "disagree": 0}}, "HSE06-D3(BJ) against r²SCAN+rVV10": {"on_each_member's_sign": {"agree": 2, "disagree": 0}, "on_each_pair's_order": {"agree": 1, "disagree": 0}, "mean_difference": 0.05, "mean_absolute_difference_as_percent_of_the_mean_size": 47.6, "mean_absolute_difference_in_changes_between_members_as_percent_of_their_mean_size": 0.0}, "rev-vdW-DF2 against r²SCAN+rVV10": {"on_each_member's_sign": {"agree": 2, "disagree": 0}, "on_each_pair's_order": {"agree": 1, "disagree": 0}, "mean_difference": 0.065, "mean_absolute_difference_as_percent_of_the_mean_size": 61.9, "mean_absolute_difference_in_changes_between_members_as_percent_of_their_mean_size": 27.3}, "RPBE against r²SCAN+rVV10": {"on_each_member's_sign": {"agree": 1, "disagree": 0, "too_close_to_tell": 1}, "on_each_pair's_order": {"agree": 1, "disagree": 0}, "mean_difference": 0.035, "mean_absolute_difference_as_percent_of_the_mean_size": 52.4, "mean_absolute_difference_in_changes_between_members_as_percent_of_their_mean_size": 100.0}}}, {"quantity": "the saddle's energy from the gas, in eV", "methods_and_checks": ["Plane-wave PAW DFT on slabs in the DFT code, with no zero-point terms. A learned potential proposed the structures, r²SCAN+rVV10 converged them, and any other method is a single point on those. This sort of step missed our check against measurements. Against 3 measured activation energies of hydrides' and HCl's sticking on Si(001) and Ge(001), with zero-point terms added and the lowest of our mechanisms for each, r²SCAN+rVV10 was off by 0.33 eV on average (98% of their mean size), and too low in each. On the same structures the error was 0.26 eV (77%) in HSE06-D3(BJ), 0.21 eV (62%) in rev-vdW-DF2, 0.19 eV (57%) in RPBE. An apparent activation energy of sticking is only a rough measure of the saddle's energy from the gas. RPBE has no dispersion term, so can put a state that dispersion binds, as it does a large adsorbed molecule, far too high. The methods' agreement is therefore also counted without it."], "members": [{"member": "Ge, at the two atoms of one dimer (bare Ge and bare Ge)", "note": "Its own record lists a doubt.", "r²SCAN+rVV10": -0.38, "HSE06-D3(BJ)": -0.41, "rev-vdW-DF2": -0.17, "RPBE": 0.22}, {"member": "Si, at the two atoms of one dimer (bare Si and bare Si)", "note": "Its own record lists a doubt.", "r²SCAN+rVV10": -0.69, "HSE06-D3(BJ)": -0.79, "rev-vdW-DF2": -0.57, "RPBE": -0.18}], "agreement": {"margin": 0.03, "all methods but RPBE": {"on_each_member's_sign": {"agree": 2, "disagree": 0}, "on_each_pair's_order": {"agree": 1, "disagree": 0}}, "all methods": {"on_each_member's_sign": {"agree": 1, "disagree": 1}, "on_each_pair's_order": {"agree": 1, "disagree": 0}}, "HSE06-D3(BJ) against r²SCAN+rVV10": {"on_each_member's_sign": {"agree": 2, "disagree": 0}, "on_each_pair's_order": {"agree": 1, "disagree": 0}, "mean_difference": -0.065, "mean_absolute_difference_as_percent_of_the_mean_size": 12.1, "mean_absolute_difference_in_changes_between_members_as_percent_of_their_mean_size": 22.6}, "rev-vdW-DF2 against r²SCAN+rVV10": {"on_each_member's_sign": {"agree": 2, "disagree": 0}, "on_each_pair's_order": {"agree": 1, "disagree": 0}, "mean_difference": 0.165, "mean_absolute_difference_as_percent_of_the_mean_size": 30.8, "mean_absolute_difference_in_changes_between_members_as_percent_of_their_mean_size": 29.0}, "RPBE against r²SCAN+rVV10": {"on_each_member's_sign": {"agree": 1, "disagree": 1}, "on_each_pair's_order": {"agree": 1, "disagree": 0}, "mean_difference": 0.555, "mean_absolute_difference_as_percent_of_the_mean_size": 103.7, "mean_absolute_difference_in_changes_between_members_as_percent_of_their_mean_size": 29.0}}}, {"quantity": "the adsorption energy, in eV", "methods_and_checks": ["Plane-wave PAW DFT on slabs in the DFT code, with no zero-point terms. A learned potential proposed the structures, r²SCAN+rVV10 converged them, and any other method is a single point on those. This sort of step missed our check against measurements. Against 3 measured activation energies of hydrides' and HCl's sticking on Si(001) and Ge(001), with zero-point terms added and the lowest of our mechanisms for each, r²SCAN+rVV10 was off by 0.33 eV on average (98% of their mean size), and too low in each. On the same structures the error was 0.26 eV (77%) in HSE06-D3(BJ), 0.21 eV (62%) in rev-vdW-DF2, 0.19 eV (57%) in RPBE. An apparent activation energy of sticking is only a rough measure of the saddle's energy from the gas. RPBE has no dispersion term, so can put a state that dispersion binds, as it does a large adsorbed molecule, far too high. The methods' agreement is therefore also counted without it."], "members": [{"member": "Ge, at the two atoms of one dimer (bare Ge and bare Ge)", "note": "Its own record lists a doubt.", "r²SCAN+rVV10": -0.54, "HSE06-D3(BJ)": -0.62, "rev-vdW-DF2": -0.41, "RPBE": -0.03}, {"member": "Si, at the two atoms of one dimer (bare Si and bare Si)", "note": "Its own record lists a doubt.", "r²SCAN+rVV10": -0.74, "HSE06-D3(BJ)": -0.89, "rev-vdW-DF2": -0.67, "RPBE": -0.08}], "agreement": {"margin": 0.03, "all methods but RPBE": {"on_each_member's_sign": {"agree": 2, "disagree": 0}, "on_each_pair's_order": {"agree": 1, "disagree": 0}}, "all methods": {"on_each_member's_sign": {"agree": 1, "disagree": 0, "too_close_to_tell": 1}, "on_each_pair's_order": {"agree": 1, "disagree": 0}}, "HSE06-D3(BJ) against r²SCAN+rVV10": {"on_each_member's_sign": {"agree": 2, "disagree": 0}, "on_each_pair's_order": {"agree": 1, "disagree": 0}, "mean_difference": -0.115, "mean_absolute_difference_as_percent_of_the_mean_size": 18.0, "mean_absolute_difference_in_changes_between_members_as_percent_of_their_mean_size": 35.0}, "rev-vdW-DF2 against r²SCAN+rVV10": {"on_each_member's_sign": {"agree": 2, "disagree": 0}, "on_each_pair's_order": {"agree": 1, "disagree": 0}, "mean_difference": 0.1, "mean_absolute_difference_as_percent_of_the_mean_size": 15.6, "mean_absolute_difference_in_changes_between_members_as_percent_of_their_mean_size": 30.0}, "RPBE against r²SCAN+rVV10": {"on_each_member's_sign": {"agree": 1, "disagree": 0, "too_close_to_tell": 1}, "on_each_pair's_order": {"agree": 1, "disagree": 0}, "mean_difference": 0.585, "mean_absolute_difference_as_percent_of_the_mean_size": 91.4, "mean_absolute_difference_in_changes_between_members_as_percent_of_their_mean_size": 75.0}}}, {"quantity": "the reaction energy, in eV", "methods_and_checks": ["Plane-wave PAW DFT on slabs in the DFT code, with no zero-point terms. A learned potential proposed the structures, r²SCAN+rVV10 converged them, and any other method is a single point on those. This sort of step missed our check against measurements. Against 3 measured activation energies of hydrides' and HCl's sticking on Si(001) and Ge(001), with zero-point terms added and the lowest of our mechanisms for each, r²SCAN+rVV10 was off by 0.33 eV on average (98% of their mean size), and too low in each. On the same structures the error was 0.26 eV (77%) in HSE06-D3(BJ), 0.21 eV (62%) in rev-vdW-DF2, 0.19 eV (57%) in RPBE. An apparent activation energy of sticking is only a rough measure of the saddle's energy from the gas. RPBE has no dispersion term, so can put a state that dispersion binds, as it does a large adsorbed molecule, far too high. The methods' agreement is therefore also counted without it."], "members": [{"member": "Ge, at the two atoms of one dimer (bare Ge and bare Ge)", "note": "Its own record lists a doubt.", "r²SCAN+rVV10": -1.91, "HSE06-D3(BJ)": -2.0, "rev-vdW-DF2": -1.54, "RPBE": -1.15}, {"member": "Si, at the two atoms of one dimer (bare Si and bare Si)", "note": "Its own record lists a doubt.", "r²SCAN+rVV10": -2.6, "HSE06-D3(BJ)": -2.69, "rev-vdW-DF2": -2.36, "RPBE": -1.92}], "agreement": {"margin": 0.03, "all methods but RPBE": {"on_each_member's_sign": {"agree": 2, "disagree": 0}, "on_each_pair's_order": {"agree": 1, "disagree": 0}}, "all methods": {"on_each_member's_sign": {"agree": 2, "disagree": 0}, "on_each_pair's_order": {"agree": 1, "disagree": 0}}, "HSE06-D3(BJ) against r²SCAN+rVV10": {"on_each_member's_sign": {"agree": 2, "disagree": 0}, "on_each_pair's_order": {"agree": 1, "disagree": 0}, "mean_difference": -0.09, "mean_absolute_difference_as_percent_of_the_mean_size": 4.0, "mean_absolute_difference_in_changes_between_members_as_percent_of_their_mean_size": 0.0}, "rev-vdW-DF2 against r²SCAN+rVV10": {"on_each_member's_sign": {"agree": 2, "disagree": 0}, "on_each_pair's_order": {"agree": 1, "disagree": 0}, "mean_difference": 0.305, "mean_absolute_difference_as_percent_of_the_mean_size": 13.5, "mean_absolute_difference_in_changes_between_members_as_percent_of_their_mean_size": 18.8}, "RPBE against r²SCAN+rVV10": {"on_each_member's_sign": {"agree": 2, "disagree": 0}, "on_each_pair's_order": {"agree": 1, "disagree": 0}, "mean_difference": 0.72, "mean_absolute_difference_as_percent_of_the_mean_size": 31.9, "mean_absolute_difference_in_changes_between_members_as_percent_of_their_mean_size": 11.6}}}]}